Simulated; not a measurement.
{"formula": "SnSe", "space_group": "Pnma", "property": "point defect", "of": {"defect": "O on Se's site"}, "method": {"name": "HSE06 supercell at one k-point, with the atoms held where r²SCAN+rVV10 left them after a search in PBEsol, and corrected for its size", "program": "VASP 6.6.1, with our DFT code for the band gap and the permittivities, and pydefect 0.10.1 for the correction"}, "notes": ["Charges from +2 to −2 were calculated, in a supercell of 48 atoms whose images lie 10.0 Å apart. There, at one mean-value k-point, away from Γ, VASP relaxed 19 defect structures with PBEsol, and then, with r²SCAN+rVV10, the best at each charge that the defect held. A relaxation stops, often at its first step in the second functional, once it is predicted to gain under 4 meV more in the first or 8 meV in the second, and that gain is counted. One that runs out of steps may have up to 50 meV left. The size correction (after Kumagai and Oba) uses a static permittivity of 26 to 37 by axis.", "An electron that might trap itself beside it wasn't sought. Only the nearest neighbours are listed, so longer bonds may be left out."], "caution": "The crystal's structure or ground state is in some doubt; see the notes after the results.", "values": {"host_band_gap_eV": 1.04, "stable_charges": [0], "transition_levels": []}, "structure": {"cell": {"a": 11.528, "b": 4.121, "c": 4.577}, "sites": [["Sn", "4c", 0.1179, 0.25, 0.1162], ["Se", "4c", 0.3536, 0.25, 0.0145]], "relaxed_in": "r²SCAN+rVV10", "starting_structure": "a calculated one from the Open Quantum Materials Database"}, "ground_state": {"method": "r²SCAN+rVV10", "program": "our DFT code", "energy_above_hull_meV_per_atom": 0, "magnetic_order": "none"}, "notes_on_the_results": {"notes": ["VASP then ran HSE06 on one of the defect's structures and on the perfect cell, with the atoms held. Those are the states that were stable in r²SCAN or might become so, and the hybrid hasn't tested any other charge. The valence-band top is the perfect cell's highest level, moved by r²SCAN's step from its k-point to the true top, and the gap of 1.0 eV is HSE06's by our DFT code. These values leave out spin–orbit coupling, which narrows the ground state's gap by 0.03 eV.", "The defect is neutral at every Fermi level, with no level found in the gap. No positive state was found to be stable in the gap. No negative state was found to be stable in the gap.", "Counting from the valence-band top, the study from r²SCAN+rVV10's energies, in the same gap, has no level in the gap.", "At a charge of 0, it has 3 Sn at 2.17 to 2.20 Å, where Se had 3 Sn at 2.77 Å, and lies 0.6 Å off the site.", "The remaining notes are on the crystal's structure and ground state.", "The crystal's relaxation began in space group Pmc2_1 with 8 atoms in the primitive cell, and ended within 0.03 Å of the higher symmetry of space group Pnma.", "At its size, the gap in r²SCAN+rVV10 is typically 20 to 40% too narrow, by our tests, and can be under half the real one."], "on_the_method": {"known_error": "This sort of defect wasn't checked systematically, but donors' levels deeper than 0.1 eV were 0.3 eV from measured ones on average, and anion vacancies' 0.5 eV."}}, "run_times": {"this_property": ["Our DFT code, r²SCAN single point, 2 runs (8 atoms): 8 s (48 k-points) and 13 s (192 k-points) on 4 vCPUs (AMD EPYC).", "Our DFT code, r²SCAN single point with band energies, 3 runs (8 atoms, 48 k-points): from 11 s (bands at 27 k-points) to 17 s (bands at 50 k-points) on 4 vCPUs (AMD EPYC), summing to 45 s.", "Our DFT code, HSE06 single point with band energies (8 atoms, 72 k-points, bands at 5 k-points): 94 s on 16 vCPUs (AMD EPYC).", "Our DFT code, r²SCAN single point with band energies (8 atoms, 96 k-points, bands at 4 k-points): 16 s on 4 vCPUs (Intel Xeon).", "Our DFT code, r²SCAN DFPT Γ-point phonons, permittivity and Born charges with their ground state (8 atoms, 100 k-points, 440-point k-mesh for the density and further k-points of its own for the field's response): 2.2 min on 16 vCPUs (AMD EPYC).", "pydefect, finite-size charge corrections, 16 runs: 2 to 3 s each on 4 vCPUs (AMD EPYC), summing to 47 s.", "Its runs, timed or not, include those on the perfect crystal, and the semilocal search for the defect's structures."]}}